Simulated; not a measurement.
{"material": "amorphous SiO₂/largely crystalline HfO₂ with an oxide layer of W, at 10.9×10¹⁴ cations/cm²", "family": "thinner and thicker dipole layers between amorphous silica and largely crystalline hafnia", "design": {"dopant": "W", "codopant": null, "share": 50, "cations": 12}, "added_cations_1e14_per_cm2": {"W": 10.88}, "method": "Learned potentials made this structure. NEP89 quenched the two films, and PET-MAD relaxed them, and then, with every mass set to 25 u, melted the middle of the stack at 5000 K, held it at 3200 K for 4.5 ps, cooled it to 1400 K in 9 ps and then to 100 K, and relaxed it. r²SCAN at 500 eV (PAW, Γ point, dipole correction) then relaxed it for up to 12 steps, towards 0.12 eV/Å. Atoms tagged 0 stayed where the potentials put them, and those tagged 2 moved as one body. The undoped stacks' and crystalline oxides' values were calculated beforehand in the DFT code, with the same PAW files. A threshold shift is the vacuum step of a blank, which is the same stack with a layer of HfO₂, less this stack's. Each film's order is measured by the strongest Bragg peak of its outermost 12 cations, which is 1 in a perfect crystal. With only that many atoms, even a glass has a sizeable peak by chance. They are mostly atoms that are held during the melt, so either film can be less ordered nearer the layer. A cell counts only if a chain of bonds to oxygen joins the silica to the hafnia. By our own rule, a bond is within 1.25 times the sum of two covalent radii, or 3.1 Å for Ag, Cd, Hg, Tl, Pb, Bi and Po. This test wasn't applied to the blank's cells, or to those of the check against measurements. The blank's layer has as many cations as this one. What HSE06 adds to the blank is taken from a blank with eight.", "check_against_measurements": "At this dose the method failed its check. With La, Al and Y, mean shifts from the blank were 0.37 V off, where predicting no shift gives 0.29, though the three came out in the measured order. From the stack with no layer, which wasn't the check's zero, they were 0.20 V off. The measured values were interpolated or scaled from other doses, and the other elements and quantities are unchecked at this one. No measured shift was compared for W.", "limits": "There is no silicon channel, gate metal or fixed charge, and the layer was put at the interface by hand. The potentials have no explicit long-range electrostatics. PET-MAD's energies favour large dipoles more than r²SCAN's do, so it probably exaggerates differences between layers. The slab's free faces can set its gap. The melt's height is fixed by an assumed volume for each oxide, which the added thickness mostly repeats.", "zero_of_the_shifts": "The blank only adds HfO₂ to HfO₂, which should shift nothing, yet its vacuum step lies 0.41 ± 0.05 V from that of the stack with no layer, for an unknown cause. So the zero of these shifts is unsure by about that much, and those from the blank were mostly more negative than the measured ones. This layer's mean shift is negative from the blank and positive from the stack with no layer, so the calculation doesn't show which way it moves a threshold.", "threshold_shift_of_all_cells_V": {"mean": -0.392, "standard_error": 0.086, "cells": 108, "mean_from_the_stack_with_no_layer": 0.01}, "r2SCAN": {"vacuum_step_hafnia_less_silica_eV": -2.135, "slab_gap_eV": 2.789, "highest_filled_state_shares": {"O": 0.96, "Si": 0.04, "Hf": 0.0, "W": 0.0}, "lowest_empty_state_shares": {"O": 0.36, "Si": 0.0, "Hf": 0.07, "W": 0.56}, "threshold_shift_V": 1.434, "largest_force_left_eV_per_angstrom": 0.097, "dopants": {"W": {"effective_coordination_number": 4.51, "oxygen_bond_angstrom": 1.835, "share_of_its_oxygens_on_Si": 0.04, "share_of_its_oxygens_on_Hf": 0.55}}, "strongest_Bragg_peak_of_the_outermost": {"Hf": 1.0, "Si": 0.61}, "fewest_bonds_to_cut_to_part_the_films": 2, "Si_O_Si_bridges": 47, "oxygens_on_one_Si": 2, "O_O_bonds": 0}, "structure_from_the_learned_potentials": {"cell_angstrom": [10.5, 10.5, 33.0], "elements": "O O O O O O Si Si O Si Si O Si Si O O O Si O O O O O Si O Si O O O O O O Si O O Si Si Si O Si O O O O Si O O O Si O O Si Si Si O Si O O O Si O Si O O O Si O O O Si O O O Hf O Hf O O Hf O O O O O Hf Hf O O O O O O Hf O Hf O O O O Hf O O O O O O Hf Hf Hf Hf O O Hf O O O Hf Hf O O O Hf O O O Hf Hf Hf O Hf O O O Hf Hf O O Hf O O O O O Hf O O O O O O O O O O O O O W O W O O W O O W O O W O O O O O O O O W O O W O O W W O W O O W O W", "tags": "010010110101110000001111100001100101110110010101000011100010001111111111211221122212122212112112111122211112121122222122212122222121121112112111111111111111111111111111111111111111111111111111", "positions_angstrom": [[6.141, 8.973, 7.399], [10.386, 3.668, 11.812], [9.391, 1.949, 9.158], [10.166, 5.298, 6.352], [0.859, 7.733, 9.949], [6.963, 2.756, 8.511], [8.339, 3.192, 9.256], [0.8, 9.917, 12.907], [1.742, 6.793, 5.58], [4.519, 8.658, 10.52], [8.683, 5.002, 6.959], [8.867, 0.421, 11.216], [8.792, 3.614, 12.176], [3.602, 9.576, 13.062], [5.403, 3.307, 6.553], [3.148, 7.397, 7.757], [1.824, 9.548, 8.082], [3.17, 6.574, 6.353], [3.683, 3.306, 8.531], [4.172, 9.455, 9.148], [5.912, 9.168, 11.2], [8.466, 2.28, 13.064], [8.935, 7.1, 11.011], [3.252, 3.622, 10.057], [4.528, 7.095, 10.176], [0.199, 6.823, 6.103], [8.494, 9.266, 6.675], [4.538, 7.1, 5.624], [6.724, 8.22, 5.103], [3.039, 2.238, 10.831], [3.249, 4.862, 15.228], [7.877, 6.436, 6.737], [0.592, 8.653, 8.669], [1.837, 4.436, 10.158], [10.077, 9.801, 9.152], [9.036, 0.419, 9.628], [10.496, 7.428, 11.276], [6.402, 8.998, 12.767], [7.638, 0.006, 8.913], [7.744, 6.391, 11.872], [5.008, 9.01, 13.66], [3.407, 5.007, 6.604], [8.854, 4.558, 8.532], [0.656, 6.143, 11.923], [5.357, 8.448, 6.042], [8.283, 5.078, 12.7], [4.016, 9.436, 6.384], [9.463, 1.408, 15.854], [8.147, 7.855, 5.893], [7.968, 3.675, 6.273], [6.979, 1.038, 6.565], [7.304, 10.127, 7.386], [2.567, 1.399, 12.101], [5.287, 5.701, 10.03], [9.418, 7.643, 16.314], [4.506, 4.257, 7.52], [0.11, 7.644, 7.505], [5.345, 5.358, 8.433], [7.106, 7.523, 12.857], [3.329, 9.028, 7.832], [9.567, 7.525, 5.125], [6.842, 2.643, 6.901], [7.982, 3.41, 10.791], [10.05, 0.214, 13.56], [3.362, 8.805, 11.644], [8.673, 0.664, 12.809], [4.446, 4.5, 10.717], [2.133, 9.514, 13.81], [6.707, 5.875, 10.744], [1.146, 4.674, 11.606], [0.104, 8.601, 12.338], [1.411, 0.335, 11.688], [10.375, 3.56, 27.895], [6.252, 2.945, 18.884], [10.412, 3.774, 17.318], [10.373, 10.25, 26.369], [5.123, 9.132, 26.082], [8.712, 10.174, 22.332], [5.139, 6.115, 23.604], [5.122, 6.41, 25.883], [5.124, 3.88, 26.073], [6.871, 3.561, 27.892], [9.482, 8.272, 20.919], [8.623, 9.135, 26.077], [5.055, 1.637, 23.813], [6.873, 4.999, 26.363], [10.376, 6.366, 27.835], [10.371, 1.117, 27.846], [10.342, 2.461, 23.748], [1.622, 9.13, 26.078], [10.433, 5.128, 24.317], [6.848, 5.347, 24.344], [1.622, 7.658, 27.466], [3.165, 2.51, 23.54], [10.457, 9.029, 22.576], [8.624, 3.885, 26.081], [4.997, 9.29, 18.615], [1.264, 1.978, 21.86], [8.658, 9.407, 18.485], [6.828, 9.225, 22.687], [5.131, 1.159, 25.886], [8.623, 6.413, 25.88], [3.37, 8.806, 27.897], [6.899, 0.003, 24.254], [6.765, 9.595, 20.738], [7.168, 7.277, 18.085], [8.527, 0.133, 20.11], [1.623, 2.411, 27.471], [8.695, 6.035, 23.747], [5.122, 7.659, 27.469], [1.779, 10.005, 22.56], [3.801, 8.892, 21.073], [10.375, 4.997, 26.363], [3.374, 6.364, 27.839], [1.628, 6.407, 25.881], [10.371, 8.808, 27.894], [3.373, 10.244, 26.368], [5.127, 0.25, 20.083], [6.872, 6.367, 27.838], [6.873, 8.808, 27.895], [8.624, 1.165, 25.886], [1.533, 1.241, 23.752], [1.625, 3.878, 26.077], [1.53, 4.555, 22.479], [3.374, 3.558, 27.894], [3.374, 4.996, 26.364], [8.622, 7.663, 27.465], [5.125, 2.413, 27.468], [3.376, 1.116, 27.838], [8.688, 1.293, 23.634], [1.619, 1.158, 25.888], [8.47, 4.176, 22.75], [5.179, 8.143, 23.263], [6.873, 10.25, 26.37], [10.245, 3.47, 21.813], [10.368, 10.428, 24.207], [9.416, 1.435, 18.672], [8.624, 2.412, 27.472], [1.544, 5.743, 19.733], [3.35, 5.274, 24.269], [6.878, 1.118, 27.846], [10.327, 7.561, 23.85], [6.933, 2.323, 23.364], [1.503, 6.289, 23.712], [3.056, 0.735, 20.415], [2.142, 2.496, 15.817], [0.406, 4.309, 14.66], [4.498, 6.779, 16.892], [0.271, 0.088, 20.305], [6.922, 1.004, 19.226], [5.006, 0.172, 22.348], [9.417, 6.075, 18.934], [2.818, 7.892, 23.752], [1.896, 2.181, 13.344], [7.499, 2.96, 17.252], [0.36, 7.99, 18.795], [7.403, 10.209, 13.206], [4.768, 4.874, 16.405], [1.262, 7.44, 21.758], [3.306, 4.076, 22.2], [3.689, 0.25, 16.311], [6.229, 8.954, 16.107], [5.678, 8.087, 17.447], [7.787, 7.602, 23.032], [7.534, 3.925, 20.143], [6.86, 3.731, 21.84], [2.809, 3.994, 17.873], [1.888, 1.413, 18.208], [9.204, 2.395, 17.206], [5.092, 3.704, 22.988], [3.287, 3.381, 20.64], [1.327, 6.058, 17.034], [4.664, 2.934, 16.261], [5.426, 4.611, 18.108], [4.578, 1.693, 18.551], [6.332, 5.444, 21.868], [5.75, 2.407, 20.916], [3.392, 1.764, 17.011], [3.472, 0.083, 24.26], [8.854, 1.966, 21.523], [9.138, 7.722, 17.98], [3.87, 0.643, 12.705], [3.874, 5.762, 21.903], [1.449, 1.407, 20.014], [1.98, 3.744, 14.393], [2.342, 4.511, 12.708], [0.138, 6.892, 20.359], [9.892, 5.58, 21.444], [6.121, 5.095, 15.422], [3.541, 9.221, 22.762], [0.616, 3.164, 19.877], [1.271, 4.791, 18.156]]}, "structure_after_r2SCAN": {"cell_angstrom": [10.5, 10.5, 33.0], "elements": "O O O O O O Si Si O Si Si O Si Si O O O Si O O O O O Si O Si O O O O O O Si O O Si Si Si O Si O O O O Si O O O Si O O Si Si Si O Si O O O Si O Si O O O Si O O O Si O O O Hf O Hf O O Hf O O O O O Hf Hf O O O O O O Hf O Hf O O O O Hf O O O O O O Hf Hf Hf Hf O O Hf O O O Hf Hf O O O Hf O O O Hf Hf Hf O Hf O O O Hf Hf O O Hf O O O O O Hf O O O O O O O O O O O O O W O W O O W O O W O O W O O O O O O O O W O O W O O W W O W O O W O W", "tags": "010010110101110000001111100001100101110110010101000011100010001111111111211221122212122212112112111122211112121122222122212122222121121112112111111111111111111111111111111111111111111111111111", "positions_angstrom": [[6.141, 8.973, 7.399], [10.429, 3.698, 12.014], [9.391, 1.949, 9.158], [10.166, 5.298, 6.352], [0.889, 7.723, 9.94], [6.963, 2.756, 8.511], [8.345, 3.192, 9.254], [0.837, 9.924, 12.923], [1.742, 6.793, 5.58], [4.538, 8.647, 10.51], [8.683, 5.002, 6.959], [8.893, 0.41, 11.223], [8.812, 3.595, 12.228], [3.643, 9.486, 13.08], [5.403, 3.307, 6.553], [3.148, 7.397, 7.757], [1.824, 9.548, 8.082], [3.17, 6.574, 6.353], [3.683, 3.306, 8.531], [4.172, 9.455, 9.148], [5.922, 9.164, 11.208], [8.465, 2.246, 13.082], [9.038, 6.995, 11.053], [3.331, 3.584, 10.106], [4.571, 7.084, 10.176], [0.199, 6.823, 6.103], [8.494, 9.266, 6.675], [4.538, 7.1, 5.624], [6.724, 8.22, 5.103], [3.207, 2.215, 10.936], [3.23, 4.612, 15.652], [7.877, 6.436, 6.737], [0.592, 8.653, 8.669], [1.925, 4.36, 10.398], [10.077, 9.801, 9.152], [9.037, 0.418, 9.628], [10.581, 7.406, 11.294], [6.429, 8.961, 12.762], [7.638, 0.006, 8.913], [7.791, 6.352, 11.874], [5.05, 8.916, 13.679], [3.407, 5.007, 6.604], [8.854, 4.558, 8.532], [0.816, 6.188, 11.999], [5.357, 8.448, 6.042], [8.256, 5.044, 12.752], [4.016, 9.436, 6.384], [9.292, 1.153, 16.18], [8.147, 7.855, 5.893], [7.968, 3.675, 6.273], [6.979, 1.038, 6.565], [7.304, 10.127, 7.386], [2.699, 1.373, 12.192], [5.339, 5.697, 10.026], [9.224, 7.252, 16.852], [4.506, 4.257, 7.52], [0.11, 7.644, 7.505], [5.345, 5.358, 8.433], [7.154, 7.501, 12.835], [3.329, 9.028, 7.832], [9.567, 7.525, 5.125], [6.842, 2.643, 6.901], [8.066, 3.417, 10.806], [10.077, 0.213, 13.588], [3.382, 8.762, 11.645], [8.695, 0.636, 12.816], [4.528, 4.484, 10.731], [2.164, 9.464, 13.817], [6.769, 5.871, 10.718], [1.221, 4.668, 11.829], [0.132, 8.639, 12.297], [1.478, 0.391, 11.76], [10.153, 3.07, 28.446], [6.149, 2.663, 19.306], [10.4, 3.408, 17.769], [10.151, 9.761, 26.92], [4.902, 8.642, 26.633], [8.566, 9.821, 22.852], [4.867, 5.666, 24.163], [4.901, 5.92, 26.434], [4.902, 3.391, 26.624], [6.649, 3.071, 28.443], [9.378, 7.941, 21.398], [8.401, 8.646, 26.627], [4.844, 1.063, 24.338], [6.651, 4.509, 26.914], [10.154, 5.877, 28.385], [10.149, 0.627, 28.397], [10.161, 1.953, 24.268], [1.4, 8.641, 26.628], [10.192, 4.606, 24.847], [6.636, 5.004, 24.9], [1.4, 7.168, 28.017], [2.965, 1.967, 24.086], [10.11, 8.426, 23.272], [8.402, 3.396, 26.631], [4.829, 8.999, 19.157], [1.072, 1.434, 22.388], [8.537, 9.094, 18.951], [6.7, 8.795, 23.145], [4.909, 0.67, 26.436], [8.401, 5.923, 26.431], [3.148, 8.317, 28.448], [6.647, -0.51, 24.778], [6.659, 9.344, 21.234], [6.957, 7.014, 18.584], [8.436, -0.136, 20.584], [1.401, 1.922, 28.022], [8.5, 5.573, 24.281], [4.901, 7.17, 28.02], [1.529, 9.39, 23.155], [3.361, 8.125, 21.62], [10.154, 4.507, 26.914], [3.152, 5.874, 28.389], [1.406, 5.918, 26.431], [10.15, 8.318, 28.444], [3.151, 9.755, 26.919], [5.063, 0.024, 20.53], [6.651, 5.877, 28.388], [6.652, 8.319, 28.446], [8.402, 0.676, 26.436], [1.333, 0.681, 24.271], [1.403, 3.389, 26.627], [1.338, 4.036, 23.043], [3.153, 3.068, 28.444], [3.152, 4.507, 26.914], [8.4, 7.173, 28.016], [4.903, 1.923, 28.018], [3.154, 0.626, 28.389], [8.501, 0.852, 24.197], [1.397, 0.669, 26.439], [8.237, 3.635, 23.366], [5.117, 7.626, 23.652], [6.652, 9.761, 26.921], [10.066, 3.019, 22.346], [10.131, 9.94, 24.786], [9.28, 1.067, 19.002], [8.402, 1.923, 28.023], [1.314, 5.346, 20.266], [3.125, 4.709, 24.817], [6.656, 0.628, 28.396], [10.204, 7.049, 24.637], [6.707, 1.723, 23.755], [1.301, 5.773, 24.277], [2.958, 0.218, 20.851], [2.212, 2.227, 16.101], [0.416, 3.987, 15.019], [4.271, 6.476, 17.456], [0.184, -0.218, 20.597], [6.852, 0.728, 19.669], [4.739, -0.393, 22.81], [9.048, 5.772, 19.616], [2.823, 7.253, 24.304], [2.11, 2.096, 13.525], [7.439, 2.726, 17.727], [0.18, 7.513, 19.299], [7.429, 10.172, 13.212], [4.695, 4.6, 16.938], [0.926, 6.871, 22.432], [3.104, 3.525, 22.77], [3.595, -0.026, 16.809], [5.936, 8.652, 16.574], [5.456, 7.8, 17.95], [7.961, 7.34, 23.535], [7.348, 3.557, 20.704], [6.661, 3.284, 22.37], [2.804, 3.74, 18.318], [1.83, 1.22, 18.675], [9.114, 2.087, 17.588], [4.903, 3.171, 23.541], [3.006, 2.813, 21.202], [1.19, 5.728, 17.594], [4.657, 2.69, 16.77], [5.355, 4.384, 18.657], [4.487, 1.437, 19.004], [6.148, 5.0, 22.483], [5.544, 2.013, 21.38], [3.282, 1.512, 17.437], [3.262, -0.437, 24.803], [8.696, 1.568, 21.947], [8.948, 7.402, 18.513], [3.971, 0.546, 12.747], [3.687, 5.191, 22.441], [1.399, 1.062, 20.509], [2.02, 3.573, 14.679], [2.287, 4.511, 13.068], [-0.137, 6.437, 20.884], [9.619, 5.109, 22.015], [6.06, 4.932, 16.003], [3.322, 8.652, 23.235], [0.47, 2.779, 20.424], [1.217, 4.416, 18.652]]}, "notes_on_the_results": {"note": "This is one small cell. Its step scatters from cell to cell by 0.6 to 1.2 V, depending on the layer, so only the mean of many is a prediction. A state's shares are as the DFT code divides it among the atoms, and another division would give other shares. In 25 of the 108 cells in the mean, cutting 3 bonds or fewer would part the two films. The other 83 have a mean shift of −0.36 ± 0.10 V."}, "run_times": ["melt and quench of 2 cells with the learned potential PET-MAD, 64 runs (192 atoms): 2,823 to 6,207 s each on 4 vCPUs (AMD EPYC, Intel Xeon).", "r²SCAN relaxation, 128 runs (192 atoms): 179 to 1,510 s each on 16 vCPUs (AMD EPYC, Intel Xeon).", "HSE06 single point, 4 runs (192 atoms): 663 to 1,367 s each on 16 vCPUs (AMD EPYC, Intel Xeon)."]}